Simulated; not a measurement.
{"formula": "ZnInGaO4", "crystal": "ordered InGaZnO4", "space_group": "R3m", "property": "how much a point defect lowers the lattice thermal conductivity", "of": {"defect": "Sc on Ga's site", "site": "3a (0, 0, 0.4313)", "charge": 0, "unpaired_electrons": 0, "guest's_distance_from_that_site_in_r²SCAN_Å": 0.02, "masses_amu": {"Sc": 45.0, "Ga": 69.7}, "1e20_per_cm3_as_percent_of_the_atoms": 0.12}, "series": ["Defects on Ga's site in ordered InGaZnO4, at a charge of 0, as scatterers of heat", "Sc on Ga's site in ordered InGaZnO4, at each charge, as a scatterer of heat", "Sc on Ga's site in different crystals, at a charge of 0, as a scatterer of heat"], "method": {"programs": "VASP 6.6.1 for the forces, phono3py 4.13 for three-phonon scattering and the Boltzmann equation, FourPhonon 1.3 for four-phonon scattering, and our own scripts for the sum over the three lowest branches, isotope scattering (by Tamura's formula), relaxations, force constants and T-matrix", "steps": ["The defect's spin and starting structure were taken from a separate search of ours in VASP, among several structures.", "It was relaxed in r²SCAN in supercells of 63 and 175 sites, and from r²SCAN's structure in HSE06 and in PBEsol in 63, each at that method's own lattice constants. Its distances and stretching constants are given for the large supercell in r²SCAN, and for the small one in the other two.", "In each of those, force constants were calculated for the guest and its first neighbours, and for any far-moved or spin-bearing atoms and their neighbours, by moves of ±0.02 Å, with symmetry used for equivalent atoms. In r²SCAN's small supercell that was done for the nearest 15 atoms, out to about the second neighbours, and every method takes the outer ones' part from there. HSE06 and PBEsol take the change from the small supercell to the large one from r²SCAN. Further out, to about 9 Å, the change in the force constants comes from the defect's strain and the pure crystal's third-order constants.", "Each phonon's rate of scattering is the T-matrix's, which holds to all orders for one defect in an endless crystal (after Mingo and others, 2010). It's averaged over the defect's orientations, multiplied by the concentration, and added to the phonon's other rates. A rate that is given for a frequency is a weighted mean over the phonons within about 12% of it, each scaled to it as the fourth power (or within about 20% and as the square, for the pure crystal's). So near a sharp resonance it can be far from the rate at that very frequency. Mass and bonds interfere, so their separate parts don't add up to the whole. A resonance here is a frequency at which one scattering channel's phase shift rises through an odd multiple of π/2, where that channel scatters as strongly as it can. It may be sharp or very broad, and is counted only if the shift goes on by at least 0.1π before it falls back. The shifts are found with the crystal's spectrum smoothed over about 0.2% of its highest frequency, so a resonance that needs a sharper feature of that spectrum, such as a flat band's edge, isn't counted. In 200 tests on coarser grids of frequencies and wavevectors, 96% gave the same result within 3%. In the others the lowest resonance moved by up to 60%, or was found on only one grid.", "The pure crystal was relaxed in each method, at 0 K and with no thermal expansion. HSE06's was relaxed in r²SCAN with the hybrid's change in the forces and stress added, as found in a supercell of 63 atoms.", "Its harmonic force constants come from moving each atom by ±0.02 Å, in r²SCAN in a supercell of 224 atoms. HSE06's and PBEsol's are those, plus the method's own difference from r²SCAN in 63 atoms. Each supercell has one k-point, away from Γ, and a cutoff of 420 eV. The dipoles' long-range part has VASP's Born charges in PBEsol, and the electronic permittivity in r²SCAN from our DFT code. It's multiplied by 1.07 in HSE06 and 0.89 in PBEsol, as fitted to their distant force constants.", "Its third- and fourth-order constants were fitted to the forces in small, randomly shaken supercells, in r²SCAN and in PBEsol. HSE06 has no fit of its own. It takes r²SCAN's, with the third order multiplied by 0.97, the ratio of the two methods' cubic forces in one shaken supercell.", "The conductivity is the lattice's alone, with three-phonon, four-phonon and natural isotope scattering, and is a mean over directions unless one is named. Relaxation times were summed over a mesh of 4,761 wavevectors, except in the three lowest branches, which our own script summed over 6,000 distinct ones that crowd towards Γ. There the three- and four-phonon rates are interpolated, with the three-phonon ones near Γ calculated on meshes two and four times as fine. For longer waves than were calculated, both are taken to fall as the square of the frequency. What the full solution of the Boltzmann equation adds to the relaxation times' result was taken from a mesh of 729 wavevectors, and the tunnelling between branches was added."], "known_error": "This method missed our pass mark against measurements at 300 K. For 11 impurities that give few free carriers, r²SCAN's added thermal resistivity is typically off by a factor of 1.6, either way, where the mark was 1.5. The worst three are off by 2.5 to 3, and the conductivity itself typically by 22%. Of 21 pairs of their samples that differ clearly, 15 are in the right order. A twelfth impurity gave no result. No oxide is in that check. The change in the force constants is cut off beyond the nearest atoms, in every method alike. Against r²SCAN's own forces for a frozen sound wave, on ten dopants, that put the bonds' part of the scattering off by about 10% in the middle of the acoustic band, and by a typical factor of 1.5 (2.7 at worst) at the lowest frequencies tested, either way. Against published calculations of 12 defects, r²SCAN's added resistivity is within 40% for nine. For three shallow dopants it's about two to four times smaller than theirs, which we haven't explained."}, "results": {"r²SCAN": {"mean_conductivity_at_300_K_W_per_m_K": {"pure": 24.6, "1e17 per cm³": 24.6, "1e18 per cm³": 24.6, "1e19 per cm³": 24.6, "1e20 per cm³": 24.1, "1e21 per cm³": 20.9}, "defects_per_cm3_that_lower_it_by": {"a tenth": 5.6e+20, "half": "over 1e21"}, "with_1e20_defects_per_cm3": {"fall_at_300_K_percent": 2.2, "added_thermal_resistivity_at_300_K_m_K_per_kW": 0.92, "conductivity_at_300_K_with_part_of_the_scattering_W_per_m_K": {"the change of mass alone": 24.4, "the change of the bonds alone": 24.1}, "other_conductivities_W_per_m_K": {"across c, at 300 K": {"pure": 27.8, "with_defects": 27.2}, "along c, at 300 K": {"pure": 18.2, "with_defects": 18.0}, "at 200 K": {"pure": 43.5, "with_defects": 41.9}, "at 400 K": {"pure": 17.2, "with_defects": 16.9}, "at 600 K": {"pure": 10.6, "with_defects": 10.5}, "with boundaries that limit free paths to 20 nm, at 300 K": {"pure": 5.76, "with_defects": 5.65}, "with boundaries that limit free paths to 100 nm, at 300 K": {"pure": 10.4, "with_defects": 10.1}, "with boundaries that limit free paths to 1000 nm, at 300 K": {"pure": 17.0, "with_defects": 16.5}}, "below_which_half_of_the_heat_is_carried_by_relaxation_times_at_300_K": {"frequency_THz": {"pure": 1.7}, "free_path_nm": {"pure": 180}}, "mean_scattering_rates_of_phonons_at_300_K_per_ns": {"0.5 THz": {"by_the_defects": 0.0021, "by_their_mass_alone": 0.00074, "by_their_bonds_alone": 0.0014, "in_the_pure_crystal": 1.8}, "1 THz": {"by_the_defects": 0.032, "by_their_mass_alone": 0.012, "by_their_bonds_alone": 0.024, "in_the_pure_crystal": 8.0}, "1.5 THz": {"by_the_defects": 0.17, "by_their_mass_alone": 0.066, "by_their_bonds_alone": 0.14, "in_the_pure_crystal": 21}, "2 THz": {"by_the_defects": 0.63, "by_their_mass_alone": 0.17, "by_their_bonds_alone": 0.63, "in_the_pure_crystal": 37}, "3 THz": {"by_the_defects": 10, "by_their_mass_alone": 0.3, "by_their_bonds_alone": 12, "in_the_pure_crystal": 130}, "4 THz": {"by_the_defects": 5.1, "by_their_mass_alone": 1.3, "by_their_bonds_alone": 11, "in_the_pure_crystal": 170}}}, "lowest_resonance": "none up to 6.1 THz, below which over 90% of the pure crystal's heat is carried", "the_guest's_neighbours": [{"to": "3 O", "distance_Å": 2.01, "stretching_constant_eV_per_Å2": 9.2}, {"to": "2 O", "distance_Å": 2.07, "stretching_constant_eV_per_Å2": 5.3}], "Ga's_neighbours_in_the_pure_crystal": [{"to": "3 O", "distance_Å": 1.92, "stretching_constant_eV_per_Å2": 7.7}, {"to": "1 O", "distance_Å": 1.95, "stretching_constant_eV_per_Å2": 5.6}, {"to": "1 O", "distance_Å": 1.97, "stretching_constant_eV_per_Å2": 5.3}], "principal_stiffnesses_against_moving_that_atom_alone_eV_per_Å2": {"Sc": [17.4, 22.0, 22.0], "Ga in the pure crystal": [17.6, 20.7, 20.7]}}, "HSE06": {"mean_conductivity_at_300_K_W_per_m_K": {"pure": 25.5, "1e17 per cm³": 25.5, "1e18 per cm³": 25.5, "1e19 per cm³": 25.4, "1e20 per cm³": 25.0, "1e21 per cm³": 21.8}, "defects_per_cm3_that_lower_it_by": {"a tenth": 6.1e+20, "half": "over 1e21"}, "with_1e20_defects_per_cm3": {"fall_at_300_K_percent": 2.1, "added_thermal_resistivity_at_300_K_m_K_per_kW": 0.83, "conductivity_at_300_K_with_part_of_the_scattering_W_per_m_K": {"the change of mass alone": 25.3, "the change of the bonds alone": 25.0}, "other_conductivities_W_per_m_K": {"across c, at 300 K": {"pure": 28.7, "with_defects": 28.0}, "along c, at 300 K": {"pure": 19.1, "with_defects": 18.8}, "at 200 K": {"pure": 44.8, "with_defects": 43.2}, "at 400 K": {"pure": 17.8, "with_defects": 17.5}, "at 600 K": {"pure": 11.0, "with_defects": 10.9}, "with boundaries that limit free paths to 20 nm, at 300 K": {"pure": 5.88, "with_defects": 5.76}, "with boundaries that limit free paths to 100 nm, at 300 K": {"pure": 10.7, "with_defects": 10.4}, "with boundaries that limit free paths to 1000 nm, at 300 K": {"pure": 17.4, "with_defects": 17.0}}, "below_which_half_of_the_heat_is_carried_by_relaxation_times_at_300_K": {"frequency_THz": {"pure": 1.7}, "free_path_nm": {"pure": 180}}, "mean_scattering_rates_of_phonons_at_300_K_per_ns": {"0.5 THz": {"by_the_defects": 0.0018, "by_their_mass_alone": 0.00069, "by_their_bonds_alone": 0.0012, "in_the_pure_crystal": 1.7}, "1 THz": {"by_the_defects": 0.027, "by_their_mass_alone": 0.011, "by_their_bonds_alone": 0.019, "in_the_pure_crystal": 8.2}, "1.5 THz": {"by_the_defects": 0.13, "by_their_mass_alone": 0.061, "by_their_bonds_alone": 0.1, "in_the_pure_crystal": 20}, "2 THz": {"by_the_defects": 0.49, "by_their_mass_alone": 0.16, "by_their_bonds_alone": 0.47, "in_the_pure_crystal": 35}, "3 THz": {"by_the_defects": 11, "by_their_mass_alone": 0.23, "by_their_bonds_alone": 12, "in_the_pure_crystal": 120}, "4 THz": {"by_the_defects": 4.1, "by_their_mass_alone": 1.3, "by_their_bonds_alone": 8.4, "in_the_pure_crystal": 170}}}, "lowest_resonance": "none up to 6.1 THz, below which over 90% of the pure crystal's heat is carried", "the_guest's_neighbours": [{"to": "3 O", "distance_Å": 2.0, "stretching_constant_eV_per_Å2": 9.2}, {"to": "2 O", "distance_Å": 2.07, "stretching_constant_eV_per_Å2": 5.2}], "Ga's_neighbours_in_the_pure_crystal": [{"to": "3 O", "distance_Å": 1.91, "stretching_constant_eV_per_Å2": 7.0}, {"to": "2 O", "distance_Å": 1.96, "stretching_constant_eV_per_Å2": 4.8}], "principal_stiffnesses_against_moving_that_atom_alone_eV_per_Å2": {"Sc": [17.7, 22.1, 22.1], "Ga in the pure crystal": [17.0, 20.2, 20.2]}}, "PBEsol": {"mean_conductivity_at_300_K_W_per_m_K": {"pure": 23.3, "1e17 per cm³": 23.3, "1e18 per cm³": 23.3, "1e19 per cm³": 23.3, "1e20 per cm³": 22.8, "1e21 per cm³": 19.9}, "defects_per_cm3_that_lower_it_by": {"a tenth": 6e+20, "half": "over 1e21"}, "with_1e20_defects_per_cm3": {"fall_at_300_K_percent": 2.1, "added_thermal_resistivity_at_300_K_m_K_per_kW": 0.92, "conductivity_at_300_K_with_part_of_the_scattering_W_per_m_K": {"the change of mass alone": 23.1, "the change of the bonds alone": 22.8}, "other_conductivities_W_per_m_K": {"across c, at 300 K": {"pure": 26.2, "with_defects": 25.6}, "along c, at 300 K": {"pure": 17.5, "with_defects": 17.3}, "at 200 K": {"pure": 41.0, "with_defects": 39.5}, "at 400 K": {"pure": 16.3, "with_defects": 16.0}, "at 600 K": {"pure": 10.2, "with_defects": 10.1}, "with boundaries that limit free paths to 20 nm, at 300 K": {"pure": 5.48, "with_defects": 5.36}, "with boundaries that limit free paths to 100 nm, at 300 K": {"pure": 9.81, "with_defects": 9.56}, "with boundaries that limit free paths to 1000 nm, at 300 K": {"pure": 16.0, "with_defects": 15.6}}, "below_which_half_of_the_heat_is_carried_by_relaxation_times_at_300_K": {"frequency_THz": {"pure": 1.6}, "free_path_nm": {"pure": 190}}, "mean_scattering_rates_of_phonons_at_300_K_per_ns": {"0.5 THz": {"by_the_defects": 0.0021, "by_their_mass_alone": 0.00081, "by_their_bonds_alone": 0.0014, "in_the_pure_crystal": 1.9}, "1 THz": {"by_the_defects": 0.032, "by_their_mass_alone": 0.013, "by_their_bonds_alone": 0.023, "in_the_pure_crystal": 8.4}, "1.5 THz": {"by_the_defects": 0.17, "by_their_mass_alone": 0.071, "by_their_bonds_alone": 0.13, "in_the_pure_crystal": 22}, "2 THz": {"by_the_defects": 0.68, "by_their_mass_alone": 0.18, "by_their_bonds_alone": 0.7, "in_the_pure_crystal": 40}, "3 THz": {"by_the_defects": 7.1, "by_their_mass_alone": 0.4, "by_their_bonds_alone": 8.4, "in_the_pure_crystal": 120}, "4 THz": {"by_the_defects": 8.1, "by_their_mass_alone": 2.0, "by_their_bonds_alone": 18, "in_the_pure_crystal": 190}}}, "lowest_resonance": "none up to 5.8 THz, below which over 90% of the pure crystal's heat is carried", "the_guest's_neighbours": [{"to": "3 O", "distance_Å": 2.0, "stretching_constant_eV_per_Å2": 9.2}, {"to": "2 O", "distance_Å": 2.07, "stretching_constant_eV_per_Å2": 5.0}], "Ga's_neighbours_in_the_pure_crystal": [{"to": "3 O", "distance_Å": 1.91, "stretching_constant_eV_per_Å2": 6.9}, {"to": "1 O", "distance_Å": 1.96, "stretching_constant_eV_per_Å2": 5.1}, {"to": "1 O", "distance_Å": 1.97, "stretching_constant_eV_per_Å2": 4.8}], "principal_stiffnesses_against_moving_that_atom_alone_eV_per_Å2": {"Sc": [16.2, 21.1, 21.1], "Ga in the pure crystal": [16.3, 19.0, 19.0]}}}, "agreement": "At 300 K, 1e20 of these defects per cm³ lower the mean conductivity by 2.2% in r²SCAN, 2.1% in HSE06 and 2.1% in PBEsol. So the methods agree closely on the added resistivity, whose largest value is 1.11 times the smallest. Beside that of the Ga that it replaces, the guest's mean stiffness is 4% higher in r²SCAN, 8% higher in HSE06 and 7% higher in PBEsol. In every method the change of the bonds alone scatters more than that of mass. None of them has a resonance in the range that was searched.", "structure": {"host": {"cell_in_Å": {"r²SCAN": {"a": 3.317, "c": 25.809}, "HSE06": {"a": 3.313, "c": 25.837}, "PBEsol": {"a": 3.317, "c": 25.791}}, "sites_in_r²SCAN": [["Zn", "3a", 0.0, 0.0, -0.0004], ["In", "3a", 0.0, 0.0, 0.2153], ["Ga", "3a", 0.0, 0.0, 0.4313], ["O", "3a", 0.0, 0.0, 0.0973], ["O", "3a", 0.0, 0.0, 0.3548], ["O", "3a", 0.0, 0.0, 0.507], ["O", "3a", 0.0, 0.0, 0.9232]], "starting_structure": "a calculated one from the Materials Project"}, "the_guest's_place_in_r²SCAN_as_fractions_of_the_cell": [0.0, 0.0, 0.43], "nearby_atoms_in_r²SCAN_in_Å_from_the_guest_with_x_along_a_and_y_in_the_plane_of_a_and_b": [["Sc", 0.0, 0.0, 0.0], ["O", -1.74, 1.0, 0.0], ["O", 0.0, -2.01, 0.0], ["O", 1.74, 1.0, 0.0], ["O", 0.0, 0.0, 2.07], ["O", 0.0, 0.0, -2.08], ["Zn", -1.68, 0.97, -2.54], ["Zn", 0.0, -1.94, -2.54], ["Zn", 1.68, 0.97, -2.54], ["Ga", 1.67, -2.91, 0.03], ["Ga", 1.68, 2.9, 0.03], ["Ga", -1.68, 2.9, 0.03], ["Ga", 3.35, 0.01, 0.03], ["Ga", -3.35, 0.01, 0.03], ["Ga", -1.67, -2.91, 0.03]]}, "notes": {"on all the methods": ["These values are for this defect alone, spread at random, with no clusters or precipitates. The higher concentrations may be far more than the crystal can dissolve.", "Spin–orbit coupling is left out.", "In r²SCAN, the added resistivity at 1e20 per cm³ changes by 0.11% without the finest mesh of wavevectors, by relaxation times, and by 5.6% if the second neighbours' own force constants come from the strain alone.", "The real material's atoms are disordered, which scatters phonons strongly. This ordered model conducts much better, so a defect lowers its conductivity by a larger share.", "The pure crystal's own force constants and scattering rates were calculated once beforehand, in 1,491 core-hours, which the runs below leave out."]}, "run_times": ["r²SCAN relaxation in VASP (63 atoms): 1,181 s on 16 vCPUs (Intel Xeon).", "r²SCAN force constants in VASP, 2 runs (63 atoms): 773 to 2,789 s each on 16 vCPUs (AMD EPYC).", "the change in the force constants, and the supercell's stability, 4 runs: 2 s each on 4 vCPUs (AMD EPYC, Intel Xeon).", "r²SCAN relaxation in VASP (175 atoms): 2,638 s on 32 vCPUs (AMD EPYC).", "r²SCAN force constants in VASP, 4 runs (175 atoms): 2,919 to 4,888 s each on 32 vCPUs (AMD EPYC).", "the T-matrix, and the Boltzmann equation in phono3py, 3 runs: 160 to 260 s each on 16 vCPUs (AMD EPYC).", "the scattering's phase shifts, for any resonances, 3 runs: 56 to 72 s each on 16 vCPUs (AMD EPYC, Intel Xeon).", "HSE06 relaxation in VASP (63 atoms): 855 s on 16 vCPUs (Intel Xeon).", "HSE06 force constants in VASP, 4 runs (63 atoms): 1,792 to 2,391 s each on 16 vCPUs (AMD EPYC, Intel Xeon).", "PBEsol relaxation in VASP (63 atoms): 231 s on 16 vCPUs (AMD EPYC).", "PBEsol force constants in VASP (63 atoms): 776 s on 16 vCPUs (Intel Xeon)."]}